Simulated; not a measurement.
{"formula": "KTb2CuS4", "space_group": "Cmcm", "property": "band gap under pressure", "method": {"name": "r²SCAN, from cells of slightly less and more volume with the shape and atoms relaxed, at 0 K", "program": "our DFT code", "known_error": "In our tests of r²SCAN on nine mostly stiff crystals without moments, the gap's dE/d ln V was on average 1.0 eV from the measured one and its dE/dP 7 meV per GPa, though a soft crystal's error per GPa can be many times that; none of those tests used our PAW files with 4f in the core."}, "notes": ["With 4f held in the core, the band edges are those of the other electrons, and the real crystal may have a 4f level between them.", "The remaining notes are on the crystal's structure and ground state.", "Tb is calculated as trivalent, with its 4f electrons held in the core, so their moment and levels are left out. Its PAW file is pslibrary's, regenerated with an added f projector that was set by agreement with VASP.", "r²SCAN puts Cu's and Ag's filled d levels too high, so such a compound's gap is typically 0.6 to 1.1 eV too narrow, and can close."], "structure": {"cell": {"a": 3.96, "b": 13.501, "c": 13.713}, "sites": [["K", "4c", 0, 0.1085, 0.25], ["Tb", "8f", 0, 0.3655, 0.0628], ["Cu", "4c", 0, 0.8369, 0.25], ["S", "4a", 0, 0, 0], ["S", "4c", 0, 0.4303, 0.25], ["S", "8f", 0, 0.2632, 0.6121]], "relaxed_in": "r²SCAN", "starting_structure": "a measured one from the Crystallography Open Database"}, "values": {"gap_slope_with_pressure_meV_per_GPa": -36.3, "gap_slope_with_log_volume_eV": 2.1, "least_direct_gap_slope_with_log_volume_eV": 1.68, "hydrostatic_bulk_modulus_GPa": 57.7}, "ground_state": {"method": "r²SCAN", "program": "our DFT code", "energy_above_hull_meV_per_atom": 0, "band_gap_eV": 1.15, "magnetic_order_without_4f_moments": "none"}, "notes_on_the_results": {"notes": ["With 2% less and more volume (steps of 0.02 in ln V), and the shape and atoms relaxed, the pressure changes by +1.21 and −1.10 GPa, which is a bulk modulus of 57.7 GPa. Each 1% of volume changes a by 0.28%, b by 0.41% and c by 0.31%.", "The r²SCAN gap changes by −41 meV when squeezed and by +43 meV when stretched, so dE/d ln V is 2.10 eV and dE/dP is −36.3 meV per GPa.", "The least direct gap changes by −33 meV when squeezed and by +35 meV when stretched, so its dE/d ln V is 1.68 eV and its dE/dP is −29.2 meV per GPa."]}, "run_times": {"this_property": ["Our DFT code, r²SCAN relaxation in a fixed cell, 6 runs (16 atoms, 180 k-points): from 20 s (2 steps) to 28 s (4 steps) on 16 vCPUs (AMD EPYC), summing to 2.5 min.", "Our DFT code, r²SCAN single point with band energies, 3 runs (16 atoms, 24 k-points, bands at 31 k-points): 20 to 21 s each on 4 vCPUs (AMD EPYC), summing to 62 s.", "Together these used 44 vCPU-minutes."]}}